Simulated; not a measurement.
{"formula": "Si2ON2", "space_group": "Cmc2_1", "property": "a dopant's or impurity's charge states, levels and formation energy", "of": {"defect": "C on Si's site"}, "series": ["Guests on Si's site in Si2ON2 (Cmc2_1)", "C on Si's site in different crystals"], "results": {"r²SCAN": {"method": {"name": "r²SCAN supercell at one k-point, searched from several starting structures in PBEsol, corrected for its size, and set against HSE06's band edges, with the energies of the states that are stable or nearly so from a larger supercell of 160 atoms", "program": "VASP 6.6.1 for the supercells and the alignment of the band edges, and our DFT code for the host's permittivities, gap in HSE06 and competing phases, with our own scripts for the search, the relaxations and the size correction", "known_error": "As it's run here, against 16 measured levels of s and p elements on a site (12 in Si or Ge), this method was 0.09 eV off on average, or 7% of the gap (34% at worst), where guessing mid-gap is 31% off. That passed our mark. It gave no value for 2 more. The tests of the method as it's run here weren't blind: the calculation, and our rules for which values count, were refined after results on those cases had been seen, though nothing was fitted to them. Formation energies were checked only for 8 interstitial 3d metals in Si, and were 0.43 eV (16%) from measured ones on average, and mostly too low.", "formation_energies": "They are VASP's, all shifted by under 0.01 eV, which is our DFT code's difference from it on single points at a charge of 0, each with its own elements. That is because VASP's PAW files here are lighter."}, "values": {"host_band_gap_in_HSE06_eV": 6.62, "stable_charges": [0, -2, -4], "further_charges_may_be_stable": true, "transition_levels": [{"charges": "0/-2", "above_valence_band_eV": 5.24, "below_conduction_band_eV": 1.38}, {"charges": "-2/-4", "above_valence_band_eV": 6.29, "below_conduction_band_eV": 0.32}], "formation_energy_with_fermi_level_at_valence_band_top_eV": {"0": 4.53, "-1": 9.88, "-2": 15.0, "-3": 21.79, "-4": 27.59}, "formation_energy_with_fermi_level_in_mid_gap_eV": 4.53, "growth_for_these_energies": {"favours_the_defect": "most", "chemical_potentials_from_elements_at_0_K_eV": {"C": 0.0, "Si": -1.69}, "in_equilibrium_with": ["elemental C", "N₂ gas at 1000 K and 1 bar", "solid SiO₂ from the Materials Project"]}}, "bader_charges": {"method": "Bader's partition of r²SCAN's density in our DFT code, on VASP's structures and spins, in units of e. They are usually much smaller than formal charges.", "by_the_cell's_charge": {"+1": {"guest": 1.46, "atom_that_it_replaces": 3.26, "nearest_neighbours": [{"element": "N", "count": 3, "mean_charge": -1.83, "in_the_perfect_crystal": -2.41}]}, "0": {"guest": 1.46, "atom_that_it_replaces": 3.26, "nearest_neighbours": [{"element": "O", "count": 1, "mean_charge": -1.41, "in_the_perfect_crystal": -1.7}, {"element": "N", "count": 3, "mean_charge": -1.89, "in_the_perfect_crystal": -2.41}]}, "−2": {"guest": 0.59, "atom_that_it_replaces": 3.26, "nearest_neighbours": [{"element": "O", "count": 1, "mean_charge": -1.44, "in_the_perfect_crystal": -1.7}, {"element": "N", "count": 2, "mean_charge": -1.97, "in_the_perfect_crystal": -2.41}]}, "−4": {"guest": -0.74, "atom_that_it_replaces": 3.26, "nearest_neighbours": [{"element": "N", "count": 2, "mean_charge": -1.98, "in_the_perfect_crystal": -2.41}]}}}, "second_code": {"method": "Our DFT code repeated the stable states in r²SCAN as single points on VASP's structures and spins, with its own PAW files and its own energies of the elements. It then searched each for a lower electronic state, with the spin free and the atoms held. The structures, the band edges, any change in a larger supercell and any hydrogen-like estimate are taken from the first calculation, so those aren't checked.", "levels_above_valence_band": {"(0/−2)": {"VASP_eV": 5.24, "dft_eV": 5.21, "difference_as_percent_of_the_gap": -0.4}, "(−2/−4)": {"VASP_eV": 6.29, "dft_eV": 6.28, "difference_as_percent_of_the_gap": -0.3}}, "formation_energy_from_the_elements_in_mid_gap": {"VASP_eV": 6.22, "dft_eV": 6.22, "difference_as_percent": 0.1}, "search_by_charge": {"+1": "It found no state more than 0.05 eV lower.", "0": "It found no state more than 0.05 eV lower.", "−2": "It found no state more than 0.05 eV lower.", "−4": "It found no state more than 0.05 eV lower."}}, "g0w0": {"method": "Our DFT code ran G₀W₀ from r²SCAN, without spin–orbit coupling, on the host's own cell, with a k-mesh of 3×3×3, and on the defect's closed shells, with the supercell's 80 sites and one k-point. A closed shell's quasiparticle gives the level with the atoms held, and our own code corrects that for the cell's size, taking its charge as a point. VASP's energy of the relaxation that follows is added where an electron leaves, and subtracted where one arrives. A level that takes several electrons at once is the mean of its steps. These levels weren't converged in the cell's size or checked against measurements, and a d or f level can depend strongly on the functional from which G₀W₀ starts.", "host's_gap_eV": 7.62, "levels": {"(0/−2)": {"r²SCAN's_level_as_percent_of_HSE06's_gap": 79, "G₀W₀'s_level_above_its_valence_band_eV": 5.91, "as_percent_of_its_gap": 78, "steps": [{"from_charge": 0, "to_charge": -1, "G₀W₀'s_level_with_the_atoms_held_eV": 7.95, "r²SCAN's_relaxation_energy_eV": 1.75, "change_in_a_larger_supercell_eV": 0.04}, {"from_charge": -2, "to_charge": -1, "G₀W₀'s_level_with_the_atoms_held_eV": 3.54, "r²SCAN's_relaxation_energy_eV": 2.08, "change_in_a_larger_supercell_eV": -0.04}]}}}}, "HSE06": {"method": {"name": "HSE06 supercell at one k-point, with the atoms relaxed from where r²SCAN left them after a search in PBEsol, and corrected for its size, with r²SCAN's changes of energy in a larger supercell of 160 atoms", "program": "Our DFT code, after the semilocal runs in VASP 6.6.1, with our own scripts for the search, the relaxations and the size correction", "known_error": "As it's run here, against 18 measured levels of s and p elements on a site (13 in Si or Ge), this method was 0.08 eV off on average, or 9% of the gap (36% at worst), and mostly too high, where guessing mid-gap is 32% off. That passed our mark. The tests of the method as it's run here weren't blind: the calculation, and our rules for which values count, were refined after results on those cases had been seen, though nothing was fitted to them."}, "values": {"host_band_gap_eV": 6.6, "stable_charges": null, "transition_levels": [{"charges": "+1/0", "above_valence_band_eV": null, "below_conduction_band_eV": null}, {"charges": "0/-2", "above_valence_band_eV": 5.19, "below_conduction_band_eV": 1.4}, {"charges": "-2/-4", "above_valence_band_eV": 6.32, "below_conduction_band_eV": 0.28}]}}, "DD-RSH-CAM": {"method": {"name": "DD-RSH-CAM supercell at one k-point, with the atoms relaxed from where r²SCAN left them after a search in PBEsol, and corrected for its size, with r²SCAN's changes of energy in a larger supercell of 160 atoms", "program": "Our DFT code, after the semilocal runs in VASP 6.6.1, with our own scripts for the search, the relaxations and the size correction", "known_error": "As it's run here, against 16 measured levels of s and p elements on a site (13 in Si or Ge), this method was 0.10 eV off on average, or 10% of the gap (42% at worst), and mostly too high, where guessing mid-gap is 31% off. That passed our mark. It gave no value for 2 more. The tests of the method as it's run here weren't blind: the calculation, and our rules for which values count, were refined after results on those cases had been seen, though nothing was fitted to them."}, "values": {"host_band_gap_eV": 8.13, "stable_charges": null, "transition_levels": [{"charges": "+2/+1", "above_valence_band_eV": null, "below_conduction_band_eV": null}, {"charges": "+1/0", "above_valence_band_eV": null, "below_conduction_band_eV": null}, {"charges": "0/-2", "above_valence_band_eV": 6.2, "below_conduction_band_eV": 1.92}, {"charges": "-2/-4", "above_valence_band_eV": 7.62, "below_conduction_band_eV": 0.51}]}}}, "formation_energy_from_the_elements_in_mid_gap": {"about": "The guest comes from its element at 0 K, and any atom that it replaces returns to its own, so no compound limits their chemical potentials. The Fermi level is in the middle of HSE06's gap, and each method has its own lowest charge there. The elements have r²SCAN's structures and magnetic orders in each method, but for weak moments and moves worth under 0.05 eV, and any change that r²SCAN found in a larger supercell is added in each. Unless it's noted otherwise, the r²SCAN and rev-vdW-DF2 values are VASP's, shifted by our DFT code's difference from it on single points in r²SCAN. The HSE06 value comes from the same code and supercells as its levels, with no dispersion forces. The rev-vdW-DF2 value comes from single points in VASP on r²SCAN's structures and spins, at each charge within 0.5 eV of the lowest in r²SCAN. HSE06's and rev-vdW-DF2's formation energies haven't been checked against measurements.", "r²SCAN": {"program": "VASP, shifted towards our DFT code", "charge": 0, "energy_eV": 6.22}, "HSE06": {"program": "our DFT code", "charge": 0, "energy_eV": 6.02, "by_charge_with_fermi_level_at_valence_band_top_eV": {"0": 6.02, "−2": 16.41, "−4": 29.05}}, "rev-vdW-DF2": {"program": "VASP, shifted towards our DFT code", "charge": 0, "energy_eV": 5.47}, "agreement": {"on_the_sign": "they agree", "spread_eV": 0.75, "spread_as_percent_of_the_mean_size": 13}}, "explaining_quantities": {"about": "These are for the first supercell, and the charges that came out stable, except those whose energy is only an estimate. Each functional relaxes from the last one's structure, and stops once it's predicted to gain under 8 meV more (16 in r²SCAN, after its first step), so distances may be a few hundredths of an Å off its own minimum, or still the last one's. One k-point can split bonds that should be equal, by as much as 6% for a soft centre in a narrow gap, and so a splitting of that size doesn't show a real distortion. A guest's move off its site may be false too. Orbitals are Kohn–Sham ones at the supercell's one k-point, which misses the band edges, and count from that functional's own valence-band top with no correction for the cell's charge, so they aren't transition levels. The nearest atoms needn't all be bonded.", "host_band_edges_on_r²SCAN's_structure_with_the_mean_potentials_aligned": {"r²SCAN": {"valence_band_top_eV": 0.0, "conduction_band_bottom_eV": 5.63}, "HSE06": {"valence_band_top_eV": -0.72, "conduction_band_bottom_eV": 5.9}}, "host_static_permittivity_in_r²SCAN_principal_values": [5.4, 6.1, 6.5], "r²SCAN": {"moments_and_shares": "within VASP's atomic spheres", "nearest_atoms_of_the_replaced_atom_Å": {"O": [1.62], "N": [1.72, 1.72, 1.73]}, "by_charge": {"+1": {"is_settled": false, "nearest_atoms_Å": {"N": [1.38, 1.38, 1.4], "O": [2.54]}, "guest_off_its_site_Å": 0.68, "largest_move_of_a_host_atom_Å": 0.35, "the_cell's_moment_μB": 1, "moment_on_the_guest_μB": 0.0, "highest_filled_orbital": {"eV": -0.15, "percent_on_the_guest": 0}, "lowest_empty_orbital": {"eV": 0.98, "percent_on_the_guest": 0}}, "0": {"no_atom_moved_in_this_functional": true, "nearest_atoms_Å": {"O": [1.44], "N": [1.49, 1.51, 1.51]}, "guest_off_its_site_Å": 0.09, "largest_move_of_a_host_atom_Å": 0.28, "the_cell's_moment_μB": 0, "highest_filled_orbital": {"eV": 0.0, "percent_on_the_guest": 0}, "lowest_empty_orbital": {"eV": 5.76, "percent_on_the_guest": 22}}, "-2": {"nearest_atoms_Å": {"O": [1.43], "N": [1.5, 1.53], "Si": [1.96]}, "guest_off_its_site_Å": 1.03, "largest_move_of_a_host_atom_Å": 0.43, "the_cell's_moment_μB": 0, "highest_filled_orbital": {"eV": 2.36, "percent_on_the_guest": 34}, "lowest_empty_orbital": {"eV": 6.21, "percent_on_the_guest": 2}}, "-4": {"nearest_atoms_Å": {"N": [1.51, 1.66], "Si": [1.91, 1.91]}, "guest_off_its_site_Å": 1.35, "largest_move_of_a_host_atom_Å": 0.94, "the_cell's_moment_μB": 0, "highest_filled_orbital": {"eV": 2.35, "percent_on_the_guest": 21}, "lowest_empty_orbital": {"eV": 6.22, "percent_on_the_guest": 4}}}}, "HSE06": {"moments_and_shares": "Hirshfeld's and Voronoi's, in our DFT code", "nearest_atoms_of_the_replaced_atom_Å": {"O": [1.62], "N": [1.72, 1.72, 1.73]}, "by_charge": {"+1": {"is_settled": false, "nearest_atoms_Å": {"N": [1.38, 1.38, 1.4], "O": [2.58]}, "guest_off_its_site_Å": 0.69, "largest_move_of_a_host_atom_Å": 0.35, "the_cell's_moment_μB": 1, "moment_on_the_guest_μB": 0.01, "highest_filled_orbital": {"eV": -0.17, "percent_on_the_guest": 0}, "lowest_empty_orbital": {"eV": 2.18, "percent_on_the_guest": 1}}, "0": {"is_settled": false, "nearest_atoms_Å": {"O": [1.44], "N": [1.49, 1.51, 1.52]}, "guest_off_its_site_Å": 0.09, "largest_move_of_a_host_atom_Å": 0.28, "the_cell's_moment_μB": 0, "highest_filled_orbital": {"eV": -0.03, "percent_on_the_guest": 0}, "lowest_empty_orbital": {"eV": 6.75, "percent_on_the_guest": 9}}, "-2": {"is_settled": false, "nearest_atoms_Å": {"O": [1.42], "N": [1.5, 1.53], "Si": [1.95]}, "guest_off_its_site_Å": 1.02, "largest_move_of_a_host_atom_Å": 0.43, "the_cell's_moment_μB": 0, "highest_filled_orbital": {"eV": 2.36, "percent_on_the_guest": 36}, "lowest_empty_orbital": {"eV": 7.16, "percent_on_the_guest": 1}}, "-4": {"is_settled": false, "nearest_atoms_Å": {"N": [1.5, 1.62], "Si": [1.9, 1.91]}, "guest_off_its_site_Å": 1.33, "largest_move_of_a_host_atom_Å": 0.92, "the_cell's_moment_μB": 0, "highest_filled_orbital": {"eV": 2.41, "percent_on_the_guest": 26}, "lowest_empty_orbital": {"eV": 7.15, "percent_on_the_guest": 1}}}}, "DD-RSH-CAM": {"moments_and_shares": "Hirshfeld's and Voronoi's, in our DFT code", "nearest_atoms_of_the_replaced_atom_Å": {"O": [1.61], "N": [1.72, 1.72, 1.73]}, "by_charge": {"+2": {"is_settled": false, "nearest_atoms_Å": {"O": [1.32], "N": [1.33, 1.35, 2.12]}, "guest_off_its_site_Å": 0.51, "largest_move_of_a_host_atom_Å": 1.52, "the_cell's_moment_μB": 0, "highest_filled_orbital": {"eV": -0.25, "percent_on_the_guest": 0}, "lowest_empty_orbital": {"eV": 6.33, "percent_on_the_guest": 36}}, "+1": {"is_settled": false, "nearest_atoms_Å": {"N": [1.37, 1.37, 1.39], "O": [2.58]}, "guest_off_its_site_Å": 0.71, "largest_move_of_a_host_atom_Å": 0.35, "the_cell's_moment_μB": 1, "moment_on_the_guest_μB": 0.0, "highest_filled_orbital": {"eV": -0.19, "percent_on_the_guest": 0}, "lowest_empty_orbital": {"eV": 4.77, "percent_on_the_guest": 1}}, "0": {"is_settled": false, "nearest_atoms_Å": {"O": [1.43], "N": [1.49, 1.51, 1.51]}, "guest_off_its_site_Å": 0.09, "largest_move_of_a_host_atom_Å": 0.27, "the_cell's_moment_μB": 0, "highest_filled_orbital": {"eV": -0.05, "percent_on_the_guest": 0}, "lowest_empty_orbital": {"eV": 8.47, "percent_on_the_guest": 7}}, "-2": {"is_settled": false, "nearest_atoms_Å": {"O": [1.39], "N": [1.5, 1.54], "Si": [1.94]}, "guest_off_its_site_Å": 1.03, "largest_move_of_a_host_atom_Å": 0.4, "the_cell's_moment_μB": 0, "highest_filled_orbital": {"eV": 2.51, "percent_on_the_guest": 37}, "lowest_empty_orbital": {"eV": 8.73, "percent_on_the_guest": 1}}, "-4": {"is_settled": false, "nearest_atoms_Å": {"N": [1.5, 1.63], "Si": [1.9, 1.92]}, "guest_off_its_site_Å": 1.33, "largest_move_of_a_host_atom_Å": 0.97, "the_cell's_moment_μB": 0, "highest_filled_orbital": {"eV": 2.48, "percent_on_the_guest": 30}, "lowest_empty_orbital": {"eV": 8.73, "percent_on_the_guest": 1}}}}}, "structure": {"host": {"relaxed_in": "r²SCAN", "relaxed_by": "our DFT code", "cell": {"a": 8.885, "b": 5.501, "c": 4.856}, "sites": [["Si", "8b", 0.1768, 0.1507, 0], ["O", "4a", 0, 0.2111, 0.0515], ["N", "8b", 0.2182, 0.1241, 0.6551]], "starting_structure": "a measured one from the Crystallography Open Database"}, "defect_in_r²SCAN": {"supercell_vectors_Å": [[8.885, -5.501, 0.0], [-8.885, -5.501, 0.0], [0.0, -5.501, -9.712]], "the_16_nearest_atoms_from_the_guest_by_charge_Å": {"+1, not settled": [["N", 0.31, 1.16, 0.68], ["N", -0.09, -0.06, -1.38], ["N", -0.13, -1.21, 0.7], ["O", -2.42, 0.63, 0.41], ["Si", 0.66, -2.65, 0.01], ["Si", 0.68, 1.24, -2.38], ["Si", 0.64, 1.18, 2.45], ["Si", -0.64, -1.52, -2.31], ["Si", 0.6, 2.81, -0.01], ["Si", -0.65, -1.47, 2.4], ["N", 0.24, 2.72, -1.66], ["N", -0.3, -0.02, 3.21], ["O", 2.22, -2.33, 0.28], ["O", 2.23, 0.9, -2.16], ["N", 0.25, -2.8, -1.63], ["O", -2.22, -1.72, -2.1]], "0": [["O", -1.41, 0.24, 0.21], ["N", 0.3, -0.1, -1.46], ["N", 0.36, -1.3, 0.68], ["N", 0.74, 1.14, 0.66], ["Si", -0.07, -1.58, -2.35], ["Si", -0.08, -1.57, 2.37], ["Si", 1.16, 1.11, 2.37], ["Si", 1.18, 1.13, -2.36], ["Si", 1.25, -2.64, -0.01], ["Si", 1.16, 2.73, 0.0], ["Si", -3.03, 0.02, -0.03], ["N", 0.26, -0.09, 3.19], ["N", 0.82, 2.66, -1.67], ["O", -1.65, -1.96, -2.18], ["N", 0.89, -2.83, -1.67], ["O", 2.76, 0.81, -2.18]], "-2": [["O", -0.98, 0.85, 0.6], ["N", 0.71, 0.68, -1.13], ["N", 0.84, -0.63, 1.12], ["Si", 0.26, -0.85, -1.74], ["Si", 1.73, -1.94, 0.47], ["Si", -2.6, 0.73, 0.41], ["N", 1.36, -2.1, -1.18], ["O", -1.27, -1.41, -2.06], ["Si", 0.45, -0.72, 2.8], ["N", 1.55, 2.17, 1.27], ["Si", 1.61, 1.94, -1.82], ["N", -3.06, 0.63, -1.25], ["N", -3.08, -0.73, 1.2], ["O", -1.13, -1.1, 3.08], ["Si", -2.79, -0.9, -2.04], ["N", 0.78, -0.68, -3.51]], "-4": [["N", 0.79, -0.53, 1.18], ["N", 0.8, 0.89, -1.15], ["Si", -1.67, 0.79, 0.46], ["Si", 0.47, -0.69, -1.72], ["Si", 1.91, -1.67, 0.53], ["O", -1.04, -1.29, -2.14], ["N", 1.59, -1.92, -1.13], ["O", -1.34, 1.93, 1.48], ["N", -2.59, 0.88, -1.14], ["Si", 0.57, -0.48, 2.89], ["N", -2.68, -0.51, 1.27], ["Si", -2.51, -0.66, -1.95], ["Si", 1.79, 2.12, -1.74], ["N", 1.9, 2.36, 1.33], ["O", -0.96, -0.78, 3.35], ["O", 3.4, -1.05, 0.68]]}}}, "notes": {"on all the methods": ["Charges from +2 to −4 were calculated, in a supercell of 80 atoms whose images lie 10.4 Å apart. There, at one mean-value k-point, away from Γ, VASP relaxed 219 defect structures with PBEsol, and then, with r²SCAN, the best at each charge that the defect held. A relaxation stops, often at its first step in the second functional, once it is predicted to gain under 4 meV more in the first or 8 meV in the second (16 after its first step), and that gain is counted. One that runs out of steps may have up to 50 meV left. The size correction (after Kumagai and Oba) uses a static permittivity of 5.4 to 6.5 by axis. Of the structures in PBEsol, 124 began from random distortions, at charges of +2, +1, 0, −1, −2, −3 and −4, and 21 of these came to no usable end. Another 24 began with the guest bonded to a nearby cation. An earlier best structure at each such charge was also relaxed further in PBEsol, towards a tolerance of 0.2 meV. Where PBEsol left other forms near the best there, the lowest few were relaxed in r²SCAN too. Last, ten in PBEsol began from the best structure of a nearby charge. That stage, with its finds carried to nearby charges, lowered the first supercell's own state by 1.14 eV at +1, 0.65 eV at −3 and 0.86 eV at −4.", "An electron that might trap itself beside it wasn't sought.", "Only the nearest neighbours are listed, so longer bonds may be left out.", "Every value leaves out spin–orbit coupling, which in r²SCAN hardly changes the host's gap.", "The host was relaxed with its symmetry kept. On a coarser k-mesh that both codes took, VASP's gap with the supercell's PAW files differs from our DFT code's in HSE06 by +0.005 eV (+0.1%), and in DD-RSH-CAM by +0.015 eV (+0.2%).", "DD-RSH-CAM's share of exact exchange comes from the electronic permittivity in r²SCAN, and wasn't made self-consistent. Fitted to the screening in the random-phase approximation on r²SCAN's bands, its inverse range is 1.41 Å⁻¹.", "The search can still miss a lower structure. In 91 settled defects of a random sample, twelve further random starting structures at each charge that they held lowered the least energy at some Fermi level by over 0.1 eV in 11, in r²SCAN's first supercell. The median of those falls was 0.4 eV (17% of the gap), and the largest 1.9 eV. Counting unstable charges too, 27 of 424 states fell by over 0.1 eV. This record's search had one more round than was tested there, and how often that still misses a structure wasn't measured.", "To scale any error here, 0.1 eV is 1.5% of this crystal's gap in HSE06. The tests and other runs of ours that the methods' notes cite mostly used earlier builds of the programs."], "on r²SCAN": ["Aligned by the mean electrostatic potential, HSE06's valence-band top lies 0.72 eV below r²SCAN's, and its conduction-band bottom 0.27 eV above r²SCAN's, whose gap is 5.63 eV with the supercell's settings. Unless it is said below, a deep level stays put while those edges move, so its depth changes by that edge's shift.", "With r²SCAN, VASP also relaxed the states that are stable or nearly so in a larger supercell, of 160 atoms whose images lie 13.2 Å apart, and corrected them likewise. That changed their energies by −0.10 eV at +1, −0.11 eV at 0, −0.07 eV at −1, −0.11 eV at −2, −0.09 eV at −3 and −0.16 eV at −4. The results include those changes, while the structures and the relaxation that follows a capture are the first cell's. Any other charge takes the change of the nearest one that was repeated. Counting from the valence-band top, the first cell alone gave (+1/0) at 0.91 eV; (0/−2) at 5.23 eV; (−2/−4) at 6.32 eV. Not all of that is settled. A still larger cell might move the formation energy by up to as much again, either way.", "The level (0/−2) takes more than one electron at once (negative U), and there the charge −1 lies 0.11 eV higher. The level (−2/−4) takes more than one electron at once (negative U), and there the charge −3 lies 0.49 eV higher.", "At a charge of 0, it has 1 O at 1.44 Å and 3 N at 1.50 Å, where Si had 1 O at 1.62 Å and 3 N at 1.72 Å. At a charge of +1, with one unpaired electron and 67% of the atoms' spin on one O, it has 3 N at 1.39 Å, where Si had 1 O at 1.62 Å and 3 N at 1.72 Å (of which 1 O is now 2.54 Å away), and lies 0.7 Å off the site. At a charge of −2, it has 1 O at 1.43 Å and 2 N at 1.50 to 1.53 Å, where Si had 1 O at 1.62 Å and 3 N at 1.72 Å (of which 1 N is now 2.96 Å away), and lies 1.0 Å off the site. At a charge of −4, it has 2 N at 1.51 to 1.66 Å, where Si had 1 O at 1.62 Å and 3 N at 1.72 Å (of which 1 O is now 2.77 Å away and 1 N is now 3.31 Å away), and lies 1.4 Å off the site, and one O atom has moved 0.9 Å away from the defect's site.", "Of that relaxation, 0.27 eV is the correction for the cell's size, mostly for the ions' polarisation beyond it. The motion and its forces are only those within the cell. By the forces that set off that motion, the phonons' mean energy is 84 meV, and so the Huang–Rhys factor is 25. The two states' parabolas cross 1.1 eV up, which is the classical barrier to capture without light. Any error in HSE06's gap passes into these energies. That isn't among the levels above, since the state at a charge of −1 misses being stable by 0.11 eV where it comes nearest. In that state, with one unpaired electron and 72% of the atoms' spin on one C, it has 1 O at 1.37 Å and 2 N at 1.44 Å, where Si had 1 O at 1.62 Å and 3 N at 1.72 Å (of which 1 N is now 2.60 Å away), and lies 0.7 Å off the site. Stiff modes rule the phonons' mean energy, so the Huang–Rhys factor is a lower bound. The hole is taken from its band's edge, though by this method it first traps itself in this crystal, by 0.26 eV, which would lower the zero-phonon line by as much. In our tests of an earlier version of this method in GaN, emission peaks were 0.15 to 0.9 eV too low, or 4 to 26% of its gap.", "The search stops at a charge of −4, though the defect may have room for more electrons. So a level may be missing, and the formation energy too high where the Fermi level is high.", "At a charge of +1, but for the move of the valence-band top to HSE06's, holes are bound hardly more deeply than in the perfect crystal, if at all, and may lie on the host. So that charge isn't counted. Whether a charge more positive than 0 is stable isn't known, since that turns on an energy that this method can't give.", "These numbers aren't settled, and are only for information. With the Fermi level at the valence-band top, the formation energy came out at 4.47 eV at a charge of +2 and 3.62 eV at +1. Counted from the valence-band top, the runs put the level (+1/0) at 0.91 eV.", "N₂ and O₂ are taken as no richer than at 1000 K and 1 bar, and all else is at 0 K.", "The size correction reaches 5.3 eV in the first supercell, so the energy at a charge of −2, −3 and −4 is less sure. By this method, but for the move of the conduction-band bottom to HSE06's, the last electron at a charge of −4 is bound hardly more deeply, if at all, than one that traps itself in the perfect crystal, which gains perhaps 0.17 eV with its self-interaction avoided. So it may belong or pass to the host, and that charge may not be stable. HSE06 often makes so wide a gap too narrow, by a few tenths of an eV or, in the widest, by over 2 eV, so levels may lie further from one edge or both than is given, and one just inside the true gap may be missed. The edges' error also passes into the formation energies of charged states, and of those with a shallow or localised carrier.", "The chemical potentials rest on energies at 0 K in r²SCAN, by our DFT code, of the elements, the host and any competing phases, each relaxed within its symmetry and searched for lower magnetic states in small cells. Those phases were picked from lists of known and predicted crystals by earlier calculations and learned potentials' estimates, so one may have been missed. Unmeasured cells that seem to be only the host with a little of the guest weren't counted.", "Between the charges +1 and 0 this C's Bader charge changes by only 0.01 e, so the carriers that make that difference probably lie mostly on the host's atoms."], "on HSE06": ["Our DFT code then relaxed the perfect cell and eight of the defect's structures in HSE06, on the same lattice. The perfect cell's atoms hardly moved. The valence-band top and the gap of 6.60 eV are HSE06's by our DFT code for the crystal's own cell, whose atoms were relaxed likewise, but on a k-mesh and with its symmetry kept. That narrowed the gap by 0.02 eV.", "The study in r²SCAN has these doubts. At a charge of +1, but for the move of the valence-band top to HSE06's, holes are bound hardly more deeply than in the perfect crystal, if at all, and may lie on the host. So that charge isn't counted. Whether a charge more positive than 0 is stable isn't known, since that turns on an energy that this method can't give. The hybrid started only from its structures, so a level beside a charge of +1 isn't settled here either.", "At each structure's end our DFT code searched for a lower electronic state, with the net spin free. The atoms were held in that search, so it can miss a state that is lower only once they have moved. For the states that count it found none more than 0.03 eV lower.", "With r²SCAN, VASP also relaxed the states that are stable or nearly so in a larger supercell, of 160 atoms whose images lie 13.2 Å apart, and corrected them likewise. That changed their energies by −0.10 eV at +1, −0.11 eV at 0, −0.07 eV at −1, −0.11 eV at −2, −0.09 eV at −3 and −0.16 eV at −4. HSE06 wasn't run in that cell, and its energies at those charges are given the same changes. Any other charge takes the change of the nearest one that was repeated.", "As the Fermi level rises through the gap, the defect's charge seems to go from +1 to 0, then −2, then −4. (+1/0) isn't settled, and came out 0.72 eV above the valence-band top and 5.87 eV below the conduction-band bottom. (0/−2) lies 5.19 eV above the valence-band top and 1.40 eV below the conduction-band bottom. It takes more than one electron at once (negative U), and there the charge −1 lies 0.22 eV higher. (−2/−4) lies 6.32 eV above the valence-band top and 0.28 eV below the conduction-band bottom. It takes more than one electron at once (negative U), and there the charge −3 lies 0.77 eV higher.", "Counting from the valence-band top, the study from r²SCAN's energies, in HSE06's gap of 6.62 eV on r²SCAN's structure, has (+1/0) at 0.91 eV; (0/−2) at 5.24 eV; (−2/−4) at 6.30 eV. Not all of that study's levels are settled.", "At a charge of 0, it has 1 O at 1.44 Å and 3 N at 1.51 Å, where Si had 1 O at 1.62 Å and 3 N at 1.72 Å. At a charge of +1, with one unpaired electron and 73% of the atoms' spin on one O, it has 3 N at 1.38 Å, where Si had 1 O at 1.62 Å and 3 N at 1.72 Å (of which 1 O is now 2.58 Å away), and lies 0.7 Å off the site. At a charge of −2, it has 1 O at 1.42 Å and 2 N at 1.50 to 1.53 Å, where Si had 1 O at 1.62 Å and 3 N at 1.72 Å (of which 1 N is now 2.96 Å away), and lies 1.0 Å off the site. At a charge of −4, it has 2 N at 1.50 to 1.62 Å, where Si had 1 O at 1.62 Å and 3 N at 1.72 Å (of which 1 O is now 2.77 Å away and 1 N is now 3.29 Å away), and lies 1.3 Å off the site, and one Si atom has moved 0.9 Å towards the defect's site.", "At a charge of +2 it can rearrange, but the best such structure that was found misses being stable by 0.56 eV where it comes nearest: it has 2 N at 1.34 Å and 1 O at 1.34 Å, where Si had 1 O at 1.62 Å and 3 N at 1.72 Å (of which 1 N is now 2.13 Å away), and lies 0.5 Å off the site, and one O atom has moved 1.4 Å off its site, and one N and one O have formed a bond of 1.45 Å.", "The defect's own relaxation in HSE06 gained 0.03 eV at +2, 0.03 eV at +1, 0.00 eV at 0, 0.01 eV at −1, 0.01 eV at −2, 0.01 eV at −3 and 0.04 eV at −4.", "The following capture's numbers are only for information, and aren't settled, since one of its two states isn't counted as stable. At a charge of −2 the defect can capture a hole from the valence-band top, which frees 4.97 eV. The atoms then move, by 2.5 amu^½ Å in mass-weighted distance, and give 2.19 eV to phonons, so the emission peaks at 2.78 eV. Of that relaxation, 0.27 eV is the correction for the cell's size, mostly for the ions' polarisation beyond it. The motion and its forces are only those within the cell. By the forces that set off that motion, the phonons' mean energy is 95 meV, and so the Huang–Rhys factor is 23. That makes the band 1.07 eV wide at half its height in the cold, and 1.10 eV at 300 K. The two states' parabolas cross 0.88 eV up, which is the classical barrier to capture without light. Any error in HSE06's gap passes into these energies. This capture is at the level (−1/−2), 4.97 eV above the valence-band top and 1.62 eV below the conduction-band bottom. That isn't among the levels above, since the state at a charge of −1 misses being stable by 0.22 eV where it comes nearest. In that state, with one unpaired electron and 52% of the atoms' spin on one C, it has 1 O at 1.37 Å and 2 N at 1.44 Å, where Si had 1 O at 1.62 Å and 3 N at 1.72 Å (of which 1 N is now 2.61 Å away), and lies 0.7 Å off the site.", "That near the conduction-band bottom, and at so high a charge, (−2/−4) may not lie in the gap at all, given the error of the correction for the cell's size. The search stops at a charge of −4, though the defect may have room for more electrons. So a level may be missing where the Fermi level is high.", "In the study in r²SCAN, but for the move of the conduction-band bottom to HSE06's, the last electron at a charge of −4 is bound hardly more deeply, if at all, than one that traps itself in the perfect crystal, which gains perhaps 0.17 eV with its self-interaction avoided. So it may belong or pass to the host, and that charge may not be stable. HSE06 often makes so wide a gap too narrow, by a few tenths of an eV or, in the widest, by over 2 eV, so levels may lie further from one edge or both than is given, and one just inside the true gap may be missed.", "The search can miss holes that are trapped on separate anions, and the hybrid was given a further start for them only where its notes say so, on one choice of atoms. So a state with several holes may lie lower than any here, by some tenths of an eV or more, which would move or add levels on the valence band's side."], "on DD-RSH-CAM": ["Our DFT code then relaxed the perfect cell and eight of the defect's structures in DD-RSH-CAM, on the same lattice. The perfect cell's atoms moved by up to 0.09 Å, which gained 0.27 eV, and the defect's structures were given the same moves beforehand. The valence-band top and the gap of 8.13 eV are DD-RSH-CAM's by our DFT code for the crystal's own cell, whose atoms were relaxed likewise, but on a k-mesh and with its symmetry kept. That narrowed the gap by 0.09 eV. DD-RSH-CAM's share of exact exchange falls from 100% at short range to 31% at long range, which is the inverse of the crystal's electronic permittivity, and is half way between at 0.3 Å.", "The study in r²SCAN has these doubts. At a charge of +1, but for the move of the valence-band top to HSE06's, holes are bound hardly more deeply than in the perfect crystal, if at all, and may lie on the host. So that charge isn't counted. Whether a charge more positive than 0 is stable isn't known, since that turns on an energy that this method can't give. The hybrid started only from its structures, so a level beside a charge of +1 isn't settled here either.", "At each structure's end our DFT code searched for a lower electronic state, with the net spin free. The atoms were held in that search, so it can miss a state that is lower only once they have moved. For the states that count it found none more than 0.03 eV lower.", "With r²SCAN, VASP also relaxed the states that are stable or nearly so in a larger supercell, of 160 atoms whose images lie 13.2 Å apart, and corrected them likewise. That changed their energies by −0.10 eV at +1, −0.11 eV at 0, −0.07 eV at −1, −0.11 eV at −2, −0.09 eV at −3 and −0.16 eV at −4. DD-RSH-CAM wasn't run in that cell, and its energies at those charges are given the same changes. Any other charge takes the change of the nearest one that was repeated.", "As the Fermi level rises through the gap, the defect's charge seems to go from +2 to +1, then 0, then −2, then −4. (+2/+1) isn't settled, and came out 0.40 eV above the valence-band top and 7.73 eV below the conduction-band bottom. (+1/0) isn't settled, and came out 2.12 eV above the valence-band top and 6.01 eV below the conduction-band bottom. (0/−2) lies 6.20 eV above the valence-band top and 1.92 eV below the conduction-band bottom. It takes more than one electron at once (negative U), and there the charge −1 lies 0.13 eV higher. (−2/−4) lies 7.62 eV above the valence-band top and 0.51 eV below the conduction-band bottom. It takes more than one electron at once (negative U), and there the charge −3 lies 0.86 eV higher.", "Counting from the valence-band top, the study from r²SCAN's energies, in HSE06's gap of 6.6 eV, has (+1/0) at 0.91 eV; (0/−2) at 5.24 eV; (−2/−4) at 6.30 eV. That puts (+1/0) 5.71 eV, (0/−2) 1.38 eV and (−2/−4) 0.32 eV below HSE06's conduction-band bottom. Not all of that study's levels are settled.", "At a charge of 0, it has 1 O at 1.43 Å and 3 N at 1.50 Å, where Si had 1 O at 1.61 Å and 3 N at 1.72 Å. At a charge of +1, with one unpaired electron and 84% of the atoms' spin on one O, it has 3 N at 1.38 Å, where Si had 1 O at 1.61 Å and 3 N at 1.72 Å (of which 1 O is now 2.58 Å away), and lies 0.7 Å off the site. At a charge of +2, it has 1 O at 1.32 Å and 2 N at 1.34 Å, where Si had 1 O at 1.61 Å and 3 N at 1.72 Å (of which 1 N is now 2.12 Å away), and lies 0.5 Å off the site, and one O atom has moved 1.5 Å off its site, and one N and one O have formed a bond of 1.42 Å. At a charge of −2, it has 1 O at 1.39 Å and 2 N at 1.50 to 1.54 Å, where Si had 1 O at 1.61 Å and 3 N at 1.72 Å (of which 1 N is now 2.98 Å away), and lies 1.0 Å off the site. At a charge of −4, it has 2 N at 1.50 to 1.63 Å, where Si had 1 O at 1.61 Å and 3 N at 1.72 Å (of which 1 O is now 2.75 Å away and 1 N is now 3.30 Å away), and lies 1.3 Å off the site, and one O atom has moved 1.0 Å away from the defect's site.", "The defect's own relaxation in DD-RSH-CAM gained 0.23 eV at +2, 0.13 eV at +1, 0.02 eV at 0, 0.06 eV at −1, 0.07 eV at −2, 0.14 eV at −3 and 0.17 eV at −4.", "The following capture's numbers are only for information, and aren't settled, since its level isn't. At a charge of +1 the defect can capture an electron from the conduction-band bottom, which frees 6.01 eV. The atoms then move, by 4.7 amu^½ Å in mass-weighted distance, and give 1.57 eV to phonons, so the emission peaks at 4.44 eV. Of that relaxation, 0.29 eV is the correction for the cell's size, mostly for the ions' polarisation beyond it. The motion and its forces are only those within the cell. By the forces that set off that motion, the phonons' mean energy is 84 meV, and so the Huang–Rhys factor is 19. That makes the band 0.85 eV wide at half its height in the cold, and 0.89 eV at 300 K. The two states' parabolas cross 3.1 eV up, which is the classical barrier to capture without light. Any error in DD-RSH-CAM's gap passes into these energies.", "The search stops at a charge of −4, though the defect may have room for more electrons. So a level may be missing where the Fermi level is high.", "In the study in r²SCAN, but for the move of the conduction-band bottom to HSE06's, the last electron at a charge of −4 is bound hardly more deeply, if at all, than one that traps itself in the perfect crystal, which gains perhaps 0.17 eV with its self-interaction avoided. So it may belong or pass to the host, and that charge may not be stable. In our tests on oxides of Zn, Cd or main-group metals, DD-RSH-CAM's gap was usually wider than the measured one, in nine of them by 0.7 eV on average. So this gap may be too wide, and levels may lie nearer one edge or both than is given.", "The search can miss holes that are trapped on separate anions, and the hybrid was given a further start for them only where its notes say so, on one choice of atoms. So a state with several holes may lie lower than any here, by some tenths of an eV or more, which would move or add levels on the valence band's side.", "This C has no valence electron left to give once the defect's charge is 0, so at +2 the further holes are on the host's atoms."]}, "run_times": ["HSE06 single point, with a search for lower states, in our DFT code, 2 runs (80 atoms): 199 to 219 s each on 8 vCPUs (AMD EPYC).", "HSE06 relaxation, with a search for lower states, in our DFT code, 5 runs (80 atoms): 94 to 1,463 s each on 8 vCPUs (AMD EPYC, Intel Xeon).", "HSE06 band edges of the host in our DFT code (10 atoms): 11 s on 16 vCPUs (AMD EPYC).", "HSE06 relaxation of the host's own cell in our DFT code (10 atoms): 100 s on 8 vCPUs (Intel Xeon).", "HSE06 band edges of the host in our DFT code (10 atoms): 27 s on 8 vCPUs (Intel Xeon).", "HSE06 relaxation, with a search for lower states, in our DFT code, 4 runs (80 atoms): 12 to 21 s each on one H200.", "DD-RSH-CAM single point, with a search for lower states, in our DFT code, 2 runs (80 atoms): 254 to 437 s each on 8 vCPUs (AMD EPYC, Intel Xeon).", "DD-RSH-CAM relaxation, with a search for lower states, in our DFT code, 5 runs (80 atoms): 207 to 1,445 s each on 8 vCPUs (AMD EPYC, Intel Xeon).", "DD-RSH-CAM band edges of the host in our DFT code (10 atoms): 16 s on 16 vCPUs (AMD EPYC).", "DD-RSH-CAM relaxation of the host's own cell in our DFT code (10 atoms): 52 s on 8 vCPUs (AMD EPYC).", "DD-RSH-CAM band edges of the host in our DFT code (10 atoms): 79 s on 8 vCPUs (Intel Xeon).", "DD-RSH-CAM relaxation, with a search for lower states, in our DFT code, 3 runs (80 atoms): 20 to 27 s each on one H200.", "DD-RSH-CAM relaxation, with a search for lower states, in our DFT code (80 atoms): 22 s on one H100.", "HSE06 single point of a reference in our DFT code, 2 runs (2 to 4 atoms): 11 to 24 s each on 8 vCPUs (AMD EPYC).", "r²SCAN single point, with a search for lower states, in our DFT code, 5 runs (80 atoms): 31 to 130 s each on 8 vCPUs (AMD EPYC, Intel Xeon).", "r²SCAN single point of a reference in our DFT code, 2 runs (2 to 4 atoms): 3 to 4 s each on 8 vCPUs (AMD EPYC).", "G₀W₀ of the host in our DFT code (10 atoms): 10 s on 16 vCPUs (AMD EPYC).", "G₀W₀ of a doped supercell in our DFT code, 2 runs (80 atoms): 54 to 90 s each on 16 vCPUs (AMD EPYC)."]}